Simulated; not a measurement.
{"formula": "Sc12AgIn3", "space_group": "P4/mmm", "property": "a calculation that gave no result", "of": {"calculation": "magnetocrystalline anisotropy", "settings": {"functional": "r2SCAN", "self-consistent": false}}, "method": {"name": "magnetocrystalline anisotropy, for the crystal as relaxed in r²SCAN", "program": "dft"}, "notes": ["The remaining notes are on the crystal's structure and ground state.", "r²SCAN can give a metal moments that are too large, or that the real one lacks, and can choose the wrong order."], "caution": "The crystal's structure or ground state is in some doubt; see the notes after the results.", "structure": {"cell": {"a": 4.515, "c": 17.916}, "sites": [["Sc", "1a", 0, 0, 0], ["Sc", "1b", 0, 0, 0.5], ["Sc", "2g", 0, 0, 0.2459], ["Sc", "4i", 0, 0.5, 0.1207], ["Sc", "4i", 0, 0.5, 0.3736], ["Ag", "1c", 0.5, 0.5, 0], ["In", "1d", 0.5, 0.5, 0.5], ["In", "2h", 0.5, 0.5, 0.2465]], "relaxed_in": "r²SCAN", "starting_structure": "a calculated one from the Alexandria database"}, "ground_state": {"method": "r²SCAN", "program": "dft", "energy_above_hull_meV_per_atom": 46, "magnetic_order": "ferromagnetic", "kind_of_order_is_decided_in_this_method": false}, "notes_on_the_results": {"notes": ["The anisotropy is not settled, since the spins' response to spin–orbit coupling could not be solved.", "The remaining notes are on the crystal's structure and ground state.", "The magnetic order is undecided, since the lowest states are too close to rank with confidence."]}, "run_times": {"this_calculation": ["r²SCAN single point with force-theorem magnetic anisotropy, stopped by an error (16 atoms, 128 k-points, spin-polarised): 48 s on 16 vCPUs (AMD EPYC)."]}}